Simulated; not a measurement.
{"formula": "Na3Ca2BiO6", "space_group": "Fddd", "property": "refractive index and optical absorption", "method": {"name": "r²SCAN by independent particles, moved to HSE06's gap, without excitons, local fields, phonons or spin–orbit coupling", "program": "dft", "known_error": "In our tests on 54 crystals with direct gaps over 1.2 eV, it missed the refractive index measured below the gap by 3% on average, while Abbe numbers were about a quarter too high, and absorption near the edge was often only half the measured."}, "notes": ["The onsets share the error of HSE06's gap. In our tests on 150 semiconductors to which it gave 1 to 4 eV, HSE06 missed the measured gap by 0.3 eV on average, and was up to about 1 eV too narrow in ionic ones.", "The remaining notes are on the crystal's structure and ground state.", "The gap in r²SCAN is typically 20 to 30% too narrow, by our tests."], "structure": {"origin_choice": 2, "cell": {"a": 6.695, "b": 9.595, "c": 19.934}, "sites": [["Na", "8a", 0.125, 0.125, 0.125], ["Na", "16g", 0.125, 0.125, 0.2881], ["Ca", "16g", 0.125, 0.125, 0.4555], ["Bi", "8b", 0.125, 0.125, 0.625], ["O", "16f", 0.125, 0.4027, 0.125], ["O", "32h", 0.0992, 0.3711, 0.7981]], "relaxed_in": "r²SCAN", "starting_structure": "a measured one from the Crystallography Open Database"}, "values": {"refractive_index_at_long_wavelengths": 1.88, "electronic_permittivity": 3.52, "refractive_index_at_589_nm": 1.94, "refractive_index_at_589_nm_by_polarisation": {"along a": 1.92, "along b": 1.95, "along c": 1.96}, "birefringence_at_long_wavelengths": 0.032, "birefringence_at_589_nm": 0.039, "abbe_number": 17, "onset_of_direct_absorption_at_1_per_μm_eV": 3.4, "onset_above_band_gap_eV": 0.05, "onset_of_direct_absorption_at_10_per_μm_eV": 3.74, "direct_absorption_at_589_nm_per_μm": 0, "efficiency_of_an_ideal_solar_cell_0.5_μm_thick_by_direct_absorption_percent": 1.7}, "ground_state": {"method": "r²SCAN", "program": "dft", "energy_above_hull_meV_per_atom": 0, "magnetic_order": "none"}, "notes_on_the_results": {"notes": ["Every transition is moved up by 0.92 eV, which makes the least direct gap 3.36 eV, as in HSE06. That is also its band gap, to within 0.02 eV.", "The transition across r²SCAN's least direct gap, at Γ, is allowed: its Kane energy 2|p|²/m is 1.18 eV, as a mean over polarisations (0.02 along a, 3.5 along b and 0.00 along c). That is summed over the 3 transitions within about 0.03 eV of the lowest. Another strong transition lies only 0.07 eV higher, and isn't counted.", "The polarisations' onsets lie close together: their spread, from where one reaches 1 per μm to where all do, is 0.05 eV.", "Up to 10 eV, the mean ε₂, smoothed, has peaks of 2.8 at 4.5 eV, 7.2 at 7.2 eV and 5.5 at 9.0 eV."]}, "run_times": {"this_property": ["HSE06 single point with band energies (24 atoms, 32 k-points, bands at 1 k-point): 34 s on 16 vCPUs (AMD EPYC).", "r²SCAN single point with independent-particle optics, 2 runs (24 atoms, 48 k-points): 24 s (1 k-point for the optics, 54 empty bands) and 6.8 min (90 empty bands) on 4 vCPUs (AMD EPYC).", "Together these used 38 vCPU-minutes."]}}